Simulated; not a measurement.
{"material": "amorphous SiO₂/largely crystalline HfO₂ with an oxide layer of 75% In and 25% Ti", "family": "dipole layers between amorphous silica and largely crystalline hafnia", "design": {"dopant": "In", "codopant": "Ti", "share": 25}, "added_cations_1e14_per_cm2": {"In": 5.44, "Ti": 1.81}, "method": "Learned potentials made this structure. NEP89 quenched the two films, and PET-MAD relaxed them, and then, with every mass set to 25 u, melted the middle of the stack at 5000 K, held it at 3200 K for 4.5 ps, cooled it to 1400 K in 9 ps and then to 100 K, and relaxed it. r²SCAN at 500 eV (PAW, Γ point, dipole correction) then relaxed it for up to 12 steps, towards 0.12 eV/Å. Atoms tagged 0 stayed where the potentials put them, and those tagged 2 moved as one body. The undoped stacks' and crystalline oxides' values were calculated beforehand in the DFT code, with the same PAW files. A threshold shift is the vacuum step of a blank, which is the same stack with a layer of HfO₂, less this stack's.", "check_against_measurements": "This method missed its check: for six elements, differences between mean shifts were 0.32 V off, where 0.25 was allowed and predicting no change gives 0.44. That supports a large change's direction, and not its size. The other quantities are unchecked. No measured shift was compared for In. Measured with Ti alone, in other stacks: about +0.25 V for 1 nm of its oxide (Maeng et al., Applied Physics Letters 96, 082905, 2010).", "limits": "There is no silicon channel, gate metal or fixed charge, and the layer was put at the interface by hand. The potentials have no explicit long-range electrostatics. PET-MAD's energies favour large dipoles more than r²SCAN's do, so it probably exaggerates differences between layers. The slab's free faces can set its gap. The melt's height is fixed by an assumed volume for each oxide, which the added thickness mostly repeats.", "note": "This is one small glass. Its step scatters from glass to glass by 0.6 to 1.2 V, depending on the layer, so only the mean of many is a prediction. A state's shares are as the DFT code divides it among the atoms, and another division would give other shares.", "zero_of_the_shifts": "The blank only adds HfO₂ to HfO₂, which should shift nothing, yet its vacuum step lies 0.26 ± 0.05 V from that of the stack with no layer, for an unknown cause. So the zero of these shifts is unsure by about that much, and those from the blank were mostly more negative than the measured ones. This layer's mean shift is negative from the blank and positive from the stack with no layer, so the calculation doesn't show which way it moves a threshold.", "threshold_shift_of_all_cells_V": {"mean": -0.043, "standard_error": 0.065, "cells": 127, "mean_from_the_stack_with_no_layer": 0.22}, "r2SCAN": {"vacuum_step_hafnia_less_silica_eV": -1.821, "slab_gap_eV": 3.221, "highest_filled_state_shares": {"O": 0.94, "Si": 0.0, "Hf": 0.04, "In": 0.01, "Ti": 0.0}, "lowest_empty_state_shares": {"O": 0.21, "Si": 0.0, "Hf": 0.06, "In": 0.0, "Ti": 0.72}, "threshold_shift_V": 0.675, "largest_force_left_eV_per_angstrom": 0.086, "dopants": {"In": {"effective_coordination_number": 4.58, "oxygen_bond_angstrom": 2.102, "share_of_its_oxygens_on_Si": 0.45, "share_of_its_oxygens_on_Hf": 0.64}, "Ti": {"effective_coordination_number": 4.6, "oxygen_bond_angstrom": 1.879, "share_of_its_oxygens_on_Si": 0.11, "share_of_its_oxygens_on_Hf": 0.89}}, "Si_O_Si_bridges": 42, "oxygens_on_one_Si": 12, "O_O_bonds": 0}, "structure_from_the_learned_potentials": {"cell_angstrom": [10.5, 10.5, 29.0], "elements": "O O O O O O O O O Si O O Si Si O Si Si Si O O O O O O O Si O O O O O Si O O O O O O O O O O Si Si Si O Si O O O Si O O O Si Si O O Si Si Si O Si O Si Si O O Si O Si Si O Hf O O Hf Hf Hf O O Hf Hf O O O O Hf O O O O Hf Hf Hf Hf Hf O O O O Hf Hf O O O Hf O Hf O O O Hf Hf O O Hf O O Hf O Hf O O O Hf Hf O O O O O O Hf O O O O O O O O O O O In O O O O O In In Ti O Ti O In O In In O O O O", "tags": "011011101101010001010010001001110010000111001101111111010001000001001111211122121221111211221111112221122222122211212222221212211111221222121111111111111111111111111", "positions_angstrom": [[2.528, 2.356, 7.828], [0.962, 9.239, 10.044], [9.403, 0.549, 13.184], [9.384, 2.866, 5.555], [2.734, 3.743, 12.348], [8.135, 6.212, 12.029], [0.266, 1.747, 14.832], [5.701, 1.542, 8.213], [4.828, 1.766, 10.791], [2.069, 8.005, 10.003], [9.777, 0.232, 5.825], [5.75, 2.577, 13.241], [1.121, 2.605, 8.602], [9.904, 2.141, 13.519], [4.651, 5.591, 5.285], [5.046, 5.304, 8.44], [5.757, 1.38, 6.6], [9.871, 9.208, 9.79], [10.267, 6.33, 7.641], [6.908, 0.503, 12.243], [6.161, 8.542, 7.943], [0.676, 4.146, 8.446], [2.209, 6.858, 14.225], [8.3, 8.687, 6.273], [2.06, 7.514, 8.426], [2.782, 2.344, 6.209], [2.232, 1.093, 12.248], [6.246, 7.569, 5.5], [6.214, 5.723, 7.408], [8.968, 10.127, 10.786], [2.015, 6.762, 11.024], [8.558, 6.475, 10.527], [2.756, 3.814, 5.522], [6.211, 10.37, 6.126], [7.044, 2.495, 10.586], [10.495, 1.789, 7.761], [9.468, 9.701, 8.279], [2.093, 6.323, 6.116], [4.251, 1.66, 5.987], [3.4, 8.857, 10.4], [1.479, 2.375, 10.151], [5.905, 8.888, 10.567], [6.706, 8.83, 6.446], [8.045, 3.649, 6.142], [4.548, 8.894, 11.512], [3.396, 1.273, 14.575], [3.29, 5.213, 6.104], [8.112, 8.944, 13.23], [0.278, 2.798, 12.362], [4.817, 6.659, 9.331], [2.967, 0.231, 13.403], [5.397, 4.001, 9.3], [4.268, 10.032, 12.637], [9.566, 7.696, 10.24], [1.117, 7.121, 7.155], [6.131, 1.854, 11.826], [1.428, 1.684, 5.561], [7.371, 4.934, 5.313], [9.78, 4.975, 8.407], [1.747, 2.543, 11.736], [6.162, 5.963, 5.802], [6.855, 2.518, 6.165], [9.676, 9.382, 6.709], [8.59, 4.231, 7.582], [10.389, 1.69, 6.129], [6.022, 7.783, 9.346], [3.717, 4.89, 7.634], [0.492, 8.458, 6.463], [8.313, 10.233, 12.241], [9.259, 5.166, 9.904], [5.731, 2.45, 9.564], [1.659, 8.198, 14.866], [3.464, 9.074, 23.715], [3.195, 4.111, 18.032], [9.426, 8.093, 18.519], [1.77, 5.598, 17.954], [1.715, 2.674, 23.284], [1.716, 7.923, 23.282], [5.416, 5.592, 15.906], [6.967, 6.634, 23.651], [9.982, 4.879, 16.361], [3.464, 5.259, 22.184], [5.215, 7.922, 23.283], [1.363, 8.633, 18.841], [2.518, 8.518, 16.257], [3.839, 2.438, 19.005], [7.715, 0.632, 15.5], [10.469, 0.009, 22.183], [6.86, 7.962, 19.502], [8.032, 8.497, 16.163], [10.463, 3.824, 23.708], [5.214, 9.389, 21.895], [1.924, 1.506, 19.604], [5.248, 1.056, 19.516], [5.236, 6.608, 19.378], [9.076, 9.802, 15.091], [0.067, 4.117, 18.044], [6.992, 0.253, 20.174], [10.466, 6.635, 23.651], [3.467, 1.384, 23.657], [1.716, 4.138, 21.893], [6.874, 8.963, 17.773], [3.153, 9.285, 17.924], [8.718, 9.393, 21.891], [1.718, 1.412, 21.703], [8.719, 6.664, 21.696], [8.715, 2.672, 23.277], [10.466, 9.076, 23.708], [8.566, 1.49, 19.432], [6.962, 3.823, 23.704], [5.212, 1.41, 21.696], [6.966, 1.383, 23.648], [8.564, 6.663, 19.575], [1.832, 6.745, 19.558], [5.215, 6.661, 21.699], [4.658, 5.29, 13.967], [5.214, 2.673, 23.278], [8.715, 4.141, 21.889], [8.721, 1.413, 21.695], [10.465, 5.258, 22.182], [1.718, 6.66, 21.699], [6.966, 0.006, 22.182], [5.164, 10.125, 17.999], [3.465, 3.826, 23.71], [8.461, 10.376, 18.215], [6.964, 5.258, 22.182], [3.465, 0.008, 22.188], [7.296, 6.862, 9.607], [5.53, 7.416, 17.263], [5.1, 5.055, 18.049], [10.443, 5.763, 19.889], [3.428, 0.114, 20.059], [1.718, 9.387, 21.89], [8.717, 7.925, 23.279], [10.118, 2.002, 17.743], [3.465, 6.633, 23.654], [10.466, 1.384, 23.654], [5.213, 4.139, 21.888], [1.503, 3.381, 19.383], [6.966, 9.074, 23.708], [10.492, 10.163, 16.549], [8.038, 5.967, 17.788], [6.899, 5.407, 20.077], [6.707, 2.196, 18.687], [7.063, 6.368, 14.919], [6.765, 7.185, 13.094], [1.705, 3.104, 16.885], [10.498, 8.062, 15.039], [1.968, 9.556, 13.95], [3.887, 4.145, 16.102], [8.661, 3.083, 13.746], [7.143, 2.46, 14.883], [8.982, 6.552, 15.889], [10.277, 9.659, 18.322], [2.035, 0.524, 17.805], [0.882, 1.532, 16.53], [0.006, 0.412, 19.899], [3.845, 3.275, 14.156], [3.459, 5.437, 20.013], [7.097, 4.135, 18.214], [3.128, 6.059, 12.613], [3.648, 7.853, 19.274], [4.809, 7.51, 12.381], [8.915, 3.53, 19.164], [6.621, 3.97, 16.134]]}, "structure_after_r2SCAN": {"cell_angstrom": [10.5, 10.5, 29.0], "elements": "O O O O O O O O O Si O O Si Si O Si Si Si O O O O O O O Si O O O O O Si O O O O O O O O O O Si Si Si O Si O O O Si O O O Si Si O O Si Si Si O Si O Si Si O O Si O Si Si O Hf O O Hf Hf Hf O O Hf Hf O O O O Hf O O O O Hf Hf Hf Hf Hf O O O O Hf Hf O O O Hf O Hf O O O Hf Hf O O Hf O O Hf O Hf O O O Hf Hf O O O O O O Hf O O O O O O O O O O O In O O O O O In In Ti O Ti O In O In In O O O O", "tags": "011011101101010001010010001001110010000111001101111111010001000001001111211122121221111211221111112221122222122211212222221212211111221222121111111111111111111111111", "positions_angstrom": [[2.528, 2.356, 7.828], [0.89, 9.242, 10.058], [9.191, 0.418, 13.113], [9.384, 2.866, 5.555], [2.452, 3.637, 12.353], [8.131, 6.146, 12.036], [0.047, 1.756, 14.671], [5.701, 1.542, 8.213], [4.683, 1.741, 10.714], [1.986, 8.004, 9.991], [9.777, 0.232, 5.825], [5.467, 2.422, 13.219], [1.121, 2.605, 8.602], [9.63, 2.041, 13.376], [4.651, 5.591, 5.285], [5.046, 5.304, 8.44], [5.757, 1.38, 6.6], [9.804, 9.185, 9.785], [10.267, 6.33, 7.641], [6.698, 0.411, 12.197], [6.161, 8.542, 7.943], [0.676, 4.146, 8.446], [1.975, 6.675, 14.156], [8.3, 8.687, 6.273], [2.06, 7.514, 8.426], [2.782, 2.344, 6.209], [1.998, 0.986, 12.238], [6.246, 7.569, 5.5], [6.214, 5.723, 7.408], [8.793, 10.068, 10.708], [1.889, 6.751, 10.992], [8.543, 6.441, 10.535], [2.756, 3.814, 5.522], [6.211, 10.37, 6.126], [6.922, 2.45, 10.639], [10.495, 1.789, 7.761], [9.468, 9.701, 8.279], [2.093, 6.323, 6.116], [4.251, 1.66, 5.987], [3.319, 8.844, 10.369], [1.426, 2.287, 10.123], [5.81, 8.854, 10.59], [6.706, 8.83, 6.446], [8.045, 3.649, 6.142], [4.428, 8.846, 11.509], [3.092, 1.114, 14.583], [3.29, 5.213, 6.104], [7.896, 8.821, 13.086], [-0.015, 2.653, 12.178], [4.791, 6.656, 9.323], [2.728, 0.094, 13.37], [5.389, 4.006, 9.309], [4.08, 9.96, 12.642], [9.539, 7.666, 10.233], [1.117, 7.121, 7.155], [5.94, 1.78, 11.8], [1.428, 1.684, 5.561], [7.371, 4.934, 5.313], [9.78, 4.975, 8.407], [1.52, 2.432, 11.714], [6.162, 5.963, 5.802], [6.855, 2.518, 6.165], [9.676, 9.382, 6.709], [8.59, 4.231, 7.582], [10.389, 1.69, 6.129], [5.988, 7.781, 9.347], [3.717, 4.89, 7.634], [0.492, 8.458, 6.463], [8.098, 10.137, 12.141], [9.239, 5.142, 9.898], [5.662, 2.441, 9.559], [1.42, 8.035, 14.745], [3.213, 8.926, 23.499], [2.966, 3.985, 17.885], [9.215, 7.962, 18.336], [1.519, 5.461, 17.758], [1.464, 2.526, 23.068], [1.465, 7.775, 23.066], [5.212, 5.456, 15.734], [6.716, 6.486, 23.435], [9.765, 4.662, 16.144], [3.213, 5.111, 21.968], [4.964, 7.774, 23.067], [1.128, 8.496, 18.663], [2.277, 8.38, 16.121], [3.585, 2.289, 18.83], [7.435, 0.391, 15.415], [10.218, -0.139, 21.968], [6.632, 7.828, 19.274], [7.811, 8.291, 15.986], [10.212, 3.676, 23.492], [4.963, 9.241, 21.679], [1.681, 1.375, 19.395], [5.008, 0.91, 19.299], [5.006, 6.487, 19.183], [8.843, 9.619, 14.935], [-0.17, 3.967, 17.858], [6.744, 0.096, 19.954], [10.215, 6.487, 23.435], [3.216, 1.236, 23.441], [1.465, 3.99, 21.677], [6.643, 8.831, 17.54], [2.932, 9.159, 17.768], [8.466, 9.245, 21.675], [1.466, 1.264, 21.487], [8.468, 6.516, 21.481], [8.464, 2.524, 23.061], [10.215, 8.928, 23.492], [8.327, 1.328, 19.232], [6.711, 3.675, 23.488], [4.961, 1.262, 21.481], [6.715, 1.235, 23.432], [8.334, 6.542, 19.364], [1.581, 6.604, 19.351], [4.964, 6.513, 21.483], [4.445, 5.149, 13.833], [4.962, 2.525, 23.062], [8.464, 3.993, 21.674], [8.47, 1.265, 21.479], [10.214, 5.11, 21.966], [1.467, 6.512, 21.483], [6.714, -0.142, 21.966], [4.924, 9.99, 17.789], [3.214, 3.678, 23.494], [8.249, 10.221, 18.011], [6.713, 5.11, 21.966], [3.214, -0.14, 21.972], [7.254, 6.864, 9.661], [5.301, 7.274, 17.059], [4.881, 4.92, 17.892], [10.198, 5.604, 19.691], [3.182, -0.047, 19.843], [1.467, 9.239, 21.675], [8.466, 7.777, 23.063], [9.912, 1.85, 17.557], [3.214, 6.485, 23.438], [10.215, 1.236, 23.438], [4.962, 3.991, 21.672], [1.26, 3.25, 19.213], [6.715, 8.926, 23.492], [10.279, 10.047, 16.332], [7.849, 5.803, 17.6], [6.665, 5.27, 19.876], [6.464, 2.036, 18.473], [6.858, 6.174, 14.753], [6.604, 7.043, 12.946], [1.512, 2.962, 16.734], [10.261, 7.891, 14.906], [1.721, 9.387, 13.817], [3.673, 4.016, 15.972], [8.325, 2.896, 13.587], [6.885, 2.234, 14.821], [8.773, 6.341, 15.681], [10.068, 9.53, 18.113], [1.793, 0.371, 17.619], [0.682, 1.41, 16.331], [-0.238, 0.256, 19.703], [3.57, 3.118, 14.096], [3.209, 5.292, 19.808], [6.861, 3.992, 18.05], [2.943, 5.954, 12.548], [3.405, 7.697, 19.081], [4.648, 7.441, 12.346], [8.671, 3.352, 18.975], [6.398, 3.814, 15.989]]}, "run_times": ["melt and quench of 2 cells with the learned potential PET-MAD, 64 runs (165 atoms): 2,012 to 5,506 s each on 4 vCPUs (AMD EPYC, Intel Xeon).", "r²SCAN relaxation, 127 runs (165 atoms): 102 to 1,129 s each on 16 vCPUs (AMD EPYC, Intel Xeon).", "HSE06 single point, 4 runs (165 atoms): 474 to 1,427 s each on 16 vCPUs (AMD EPYC, Intel Xeon)."]}